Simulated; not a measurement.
{"formula": "Rb3CeTh2Se6", "space_group": "C2/m", "property": "magnetic ground state among collinear orders", "method": {"name": "r²SCAN+rVV10", "program": "dft", "known_error": "On compounds of Ce, Yb and the actinides in our tests, it told rightly whether a magnet has a net moment or is an antiferromagnet in 29 of 41, and gave moments to 30 of 43 that have no magnetic order. Its competing phases and elements may have used any of our builds. Put on one zero, their energies agreed within 0.13 meV per atom in nine of ten, but about one magnetic run in fifty ended in another state."}, "notes": ["The moments are spins alone, and a site's is that within a sphere whose radius is about 0.4 of its atom's shortest bond.", "The values with spin–orbit coupling rest on a further run, with no atom moved and the spins started along c. All the others leave it out. A small change in Ce's spin doesn't show that the coupling matters little.", "The polarisation is averaged over about 0.1 eV.", "r²SCAN leaves the 4f electron of trivalent Ce at the Fermi level, which can make an insulator a metal. A partly filled 4f shell has several states in r²SCAN, and a calculation can end in one that is up to 0.1 eV per atom above the lowest.", "r²SCAN+rVV10 can give a metal moments that are too large, or that the real one lacks, and can choose the wrong order.", "The moment on Ce is the spin alone, without the orbital moment, which opposes the spin and is usually larger."], "caution": "Some of these results are doubtful; see the notes after them.", "structure": {"cell": {"a": 7.437, "b": 12.881, "c": 8.362, "beta": 107.26}, "sites": [["Rb", "2a", 0, 0, 0], ["Rb", "4g", 0, 0.3356, 0], ["Ce", "2d", 0, 0.5, 0.5], ["Th", "4h", 0, 0.167, 0.5], ["Se", "4i", 0.2286, 0, 0.7074], ["Se", "8j", 0.2399, 0.3299, 0.7086]], "relaxed_in": "r²SCAN+rVV10", "starting_structure": "a calculated one from the Alexandria database"}, "values": {"magnetic_order": "ferromagnetic", "kind_of_order_is_decided_in_this_method": false, "net_moment_μB_per_formula_unit": 1.84, "magnetisation_T": 0.056, "site_moments_μB": {"Ce": 1.15, "Th": 0.09}, "spin_polarisation_at_fermi_level_percent": 37, "with_spin_orbit": {"sizes_of_spin_moments_μB": {"Ce": 1.13}, "net_spin_moment_μB_per_formula_unit": 1.72}, "without_it_on_the_same_k_points": {"sizes_of_spin_moments_μB": {"Ce": 1.2}, "net_spin_moment_μB_per_formula_unit": 1.9}, "list_of_orders": [{"order": "spins opposed in 2/3 of the Ce–Ce pairs at 7.44 Å and all at 8.36 Å", "energy_meV_per_magnetic_atom": -50}, {"order": "spins opposed in 2/3 of the Ce–Ce pairs at 7.44 Å and none at 8.36 Å", "energy_meV_per_magnetic_atom": -30}, {"order": "parallel spins", "energy_meV_per_magnetic_atom": 0}, {"order": "spins opposed in none of the Ce–Ce pairs at 7.44 Å and all at 8.36 Å", "energy_meV_per_magnetic_atom": 42}]}, "ground_state": {"method": "r²SCAN+rVV10", "program": "dft", "energy_above_hull_meV_per_atom": 42}, "notes_on_the_results": {"notes": ["By their coarse meshes of k-points, the list's energies can be several meV off.", "The magnetic order is undecided, since the states that were compared may fill their orbitals differently. The values are for the one that ends lowest.", "This is the lowest state found from seven collinear starts. The list's distances and energies, per Ce, are from rougher runs with fewer k-points, on the structure relaxed from parallel spins. With the full k-points, and relaxed only where that promised a gain, the best other state lies 5.4 meV per Ce higher. The list leaves out further states, from +5.2 up.", "The rougher runs and the final ones disagree by far more than their k-points explain, so they probably reached different fillings of the orbitals. So the differences from parallel spins in the list aren't couplings of the spins, and the order is in doubt."]}}